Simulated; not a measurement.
{"formula": "Sr3Ir2Sb3", "space_group": "Cmcm", "property": "orbital make-up of the electronic states", "method": {"name": "r²SCAN+rVV10, with Löwdin's projections of the states", "program": "our DFT code", "known_error": "In our tests on 61 crystals, our DFT code and VASP agreed within 0.05 eV on a centre and 1 point on a share nine times in ten, but another choice of orbitals often changes a share by 10 to 60% of itself, and typically moves a centre by 0.1 eV, or by 0.3 for an early metal's d and 0.7 for a metal's p."}, "notes": ["Our DFT code projects the states on free atoms' orbitals, made orthogonal by Löwdin's method, and our own script averages over energy, so counts and shares are approximate.", "A shell's centre is the mean energy of the middle 80% of its filled states, over all its element's atoms, and its marks are the means around their 10% and 90% points. Its count includes its share of the bonds, so a formally empty shell has one too.", "Energies are from the Fermi level, and states are counted down to −12 eV, or −17 for Sb 5s and Sb 5p. A shell may have gaps between its marks, so its centre is a mean and needn't be a level. Weight in a distant band can pull a mark far out, and the centre too.", "Densities of states are of both spins, and are converged to about 5%, except beside narrow peaks and in dips. Those at the Fermi level are averaged over about 0.1 eV, so beside a steep edge they take in its tail.", "The rest of the states lies in shells that aren't named, such as most elements' outer s, or in no orbital, as between the atoms. Most metals' empty p shells aren't projected on, so their neighbours' counts and shares take in part of that weight.", "The empty d shell of Sr is projected on for the shares, and not for the counts.", "The d shell of Sr is wide enough to take in part of the neighbours' states, so its weight at the Fermi level can be too high.", "These states are calculated without spin–orbit coupling, which would split Ir 5d and Sb 5p."], "structure": {"cell": {"a": 4.619, "b": 11.652, "c": 15.614}, "sites": [["Sr", "4c", 0, 0.1385, 0.25], ["Sr", "8f", 0, 0.4259, 0.1088], ["Ir", "8f", 0, 0.2894, 0.6022], ["Sb", "4c", 0, 0.8354, 0.25], ["Sb", "8f", 0, 0.1476, 0.0361]], "relaxed_in": "r²SCAN+rVV10", "starting_structure": "a calculated one from the Alexandria database"}, "values": {"filled_shells": {"Ir 5d": {"electrons_per_atom": 8.4, "centre_eV": -2.38, "lower_mark_eV": -4.2, "upper_mark_eV": -0.8}, "Sb 5s": {"electrons_per_atom": 1.7, "centre_eV": -9.74, "lower_mark_eV": -10.9, "upper_mark_eV": -5.9}, "Sb 5p": {"electrons_per_atom": 3.9, "centre_eV": -3.12, "lower_mark_eV": -5.2, "upper_mark_eV": -0.7}}, "states_at_the_fermi_level_per_eV_per_atom": 0.54, "mean_states_per_eV_per_atom_in_ranges_from_the_fermi_level": {"−1.5 to 0 eV": 0.65, "−0.3 to 0 eV": 0.53, "0 to 0.3 eV": 0.51, "0 to 1.5 eV": 0.39}, "shares_at_the_fermi_level_percent": {"Ir 5d": 33, "Sb 5p": 28, "Sr 4d": 27, "Sb 5s": 2, "the rest": 9}, "states_at_the_fermi_level_per_eV_per_atom_of_its_element": {"Sr 4d": 0.39, "Ir 5d": 0.72, "Sb 5s": 0.029, "Sb 5p": 0.41}}, "ground_state": {"method": "r²SCAN+rVV10", "program": "our DFT code", "energy_above_hull_meV_per_atom": 87, "magnetic_order": "none"}, "notes_on_the_results": {"notes": ["Within 1.5 eV of the Fermi level the density of states, per eV and atom and averaged over about 0.1 eV, is highest (0.91) at −1.15 eV. Within 1.5 eV of the Fermi level it is lowest (0.24) at the upper end of that range."]}, "run_times": {"this_property": ["Our DFT code, r²SCAN+rVV10 single point with density of states, 2 runs (16 atoms, 192 k-points, 1,125-point k-mesh for the density of states): 2.0 to 2.4 min each on 16 vCPUs (Intel Xeon).", "Of these, the runs added for the analysis of the shells (methods run: r²SCAN+rVV10) used 31 vCPU-minutes.", "Of these, the runs added for the analysis of the Fermi level (methods run: r²SCAN+rVV10) used 38 vCPU-minutes.", "A calculation may also rest on runs that weren't added for it."]}}